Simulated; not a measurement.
{"formula": "PrCo4B", "space_group": "P6/mmm", "property": "a calculation that gave no result", "of": {"calculation": "a search for hops corrected by DFT", "settings": {"ion": "Co", "by": "interstitial", "directions": 1}}, "method": {"name": "a search for hops corrected by DFT, for the crystal as relaxed in r²SCAN", "program": "UPET 0.3.1, and our DFT code"}, "notes": ["The remaining notes are on the crystal's structure and ground state.", "Pr is calculated as trivalent, with its 4f electrons held in the core, so their moment and levels are left out. Its PAW file is pslibrary's, regenerated with an added f projector that was set by agreement with VASP.", "r²SCAN puts the magnetic metals Cr, Fe and Co too low in energy beside many of their compounds, so one that has been made can seem unstable, most of all where that element is among its competing phases.", "r²SCAN can give a metal moments that are too large, or that the real one lacks, and can choose the wrong order."], "caution": "The crystal's structure or ground state is in some doubt; see the notes after the results.", "structure": {"cell": {"a": 5.135, "c": 6.781}, "sites": [["Pr", "1a", 0, 0, 0], ["Pr", "1b", 0, 0, 0.5], ["Co", "2c", "1/3", "2/3", 0], ["Co", "6i", 0.5, 0, 0.2875], ["B", "2d", "1/3", "2/3", 0.5]], "relaxed_in": "r²SCAN", "starting_structure": "a measured one from the Crystallography Open Database"}, "ground_state": {"method": "r²SCAN", "program": "our DFT code", "energy_above_hull_meV_per_atom": 94, "magnetic_order_without_4f_moments": "ferromagnetic", "kind_of_order_is_decided_in_this_method": false}, "notes_on_the_results": {"notes": ["No barrier is given for interstitial Co, since DFT didn't settle the interstitial in 10 steps from the learned potential's structure. The search ran in the learned potential PET-OMat, in a supercell of 72 atoms that repeats every 8.9 Å, with the crystal's lattice held. The interstitial is neutral, since the crystal is a metal. As the potential relaxes it in this supercell, without DFT, the interstitial can rest in several forms. Form A is at (0.14, 0.37, 0.00), with 4 Co at 2.05 to 2.35 Å and 1 Pr at 2.34 Å. Form B, which is as low, is a pair of Co atoms 2.06 Å apart that share one Co1 site. Form C, which is 0.53 eV higher, is a pair of Co atoms 2.10 Å apart that share one Co2 site. Form D, which is 0.57 eV higher, is at (0.13, 0.57, 0.50), with 2 B at 1.85 to 1.99 Å and 4 Co at 2.15 to 2.45 Å. In r²SCAN, form B is the lowest, and form A is 0.05 eV higher, form C is 0.64 eV higher and form D is 0.71 eV higher. Energies are counted from the interstitial's lowest form, and the potential's values, in the same supercell, are in brackets. Those values, all of the potential's other figures below and the lengths of the hops come from structures that the potential relaxed and DFT didn't. The interstitial's hop calculated in r²SCAN is one from form B to form A, in which 2 atoms move together, by 1.33 and 1.02 Å, with its saddle at 0.26 eV (0.06). DFT's steps broke off before they had settled the form that is 0.05 eV higher, the lowest interstitial and the saddle at 0.26 eV, so each of those energies is only the last step's, and is no result. The potential's own energies, on structures that it relaxed and DFT didn't, give 0.06 eV in this supercell. Taken as they stand, DFT's give a path along a, or along a like direction in a separate row at 0.26 eV. That figure comes from a run that broke down, so it is no result. As the potential relaxes it, form A has equivalent places 0.5 Å apart, which the search counts as one. No saddle was sought for the step between them, so if the path needs that step, the barrier may be higher. The potential's own figures are also in doubt, since the top of a hop that may decide the barrier changes from 0.06 to 0.35 eV between supercells of 72 and 288 atoms. Within one search, any second potential only recalculates the energies, with no atom moved, and its figures aren't given here.", "The remaining notes are on the crystal's structure and ground state.", "The magnetic order is undecided, since no other order was obtained on this structure.", "A distortion to a lower symmetry strains the crystal by up to 1.4% and shifts atoms by up to 0.03 Å, which is averaged out in the structure that is given."]}, "run_times": {"this_calculation": ["The learned potential PET-OMat, relaxations and nudged elastic bands for an interstitial's hops, then single points of the smaller cell in MACE-MPA-0 (73 atoms, at least 4 paths, minima and saddles relaxed again with 289 atoms): 16 min on 16 vCPUs (AMD EPYC).", "The learned potential PET-OMat, finite-difference Hessian to precondition DFT's steps, 5 runs (73 atoms): 56 to 58 s each on 4 vCPUs (AMD EPYC), summing to 4.8 min.", "Our DFT code, r²SCAN single point, 49 runs (73 atoms, 75 k-points, spin-polarised): 6.5 to 26 min each on 16 vCPUs (AMD EPYC), summing to 11 h.", "Together these used 175 vCPU-hours."]}}